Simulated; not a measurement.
{"formula": "Fe3CoPt6", "space_group": "P2_1/m", "property": "Bader charges", "method": {"name": "r²SCAN, with Bader's analysis of the density", "program": "our DFT code", "known_error": "In our tests on over 100 crystals, our DFT code's and VASP's mean charges of an element differed by 0.01 e in the median, and by about 0.3 e at most, in perchlorates, where our DFT code's match a calculation with all the electrons."}, "notes": ["Sites are numbered by element in the order of the structure's list, and are given only where an element's atoms differ by 0.05 e or more.", "A Bader charge is not an oxidation state: in a salt it's usually smaller, and in an alloy it also counts how the atoms share the space.", "Our own script averages the atoms' charges, and gives any maximum of the density on a bond between two like atoms of a non-metal or metalloid to those atoms.", "Electrons between the atoms, as in an electride, count as an atom's unless the density has a maximum there.", "The values leave out spin–orbit coupling.", "The remaining notes are on the crystal's structure and ground state.", "r²SCAN puts the magnetic metals Cr, Fe and Co too low in energy beside many of their compounds, so one that has been made can seem unstable, most of all where that element is among its competing phases.", "r²SCAN can give a metal moments that are too large, or that the real one lacks, and can choose the wrong order."], "values": {"mean_charges_e": {"Fe": 0.89, "Co": 0.55, "Pt": -0.54}, "charges_of_unlike_sites_e": {"Fe1": 0.83, "Fe2": 0.96, "Fe3": 0.87, "Pt1": -0.63, "Pt2": -0.62, "Pt3": -0.55, "Pt4": -0.35, "Pt5": -0.44, "Pt6": -0.64}, "mean_basin_volumes_Å3": {"Fe": 9.8, "Co": 10.2, "Pt": 17.0}}, "structure": {"cell": {"a": 7.238, "b": 4.391, "c": 9.461, "beta": 109.74}, "sites": [["Fe", "2e", 0.094, 0.25, 0.2384], ["Fe", "2e", 0.2945, 0.25, 0.0289], ["Fe", "2e", 0.6954, 0.25, 0.6271], ["Co", "2e", 0.9037, 0.25, 0.435], ["Pt", "2e", 0.0829, 0.25, 0.7228], ["Pt", "2e", 0.2875, 0.25, 0.5271], ["Pt", "2e", 0.4905, 0.25, 0.3297], ["Pt", "2e", 0.4985, 0.25, 0.8344], ["Pt", "2e", 0.7057, 0.25, 0.1391], ["Pt", "2e", 0.8961, 0.25, 0.9293]], "relaxed_in": "r²SCAN", "starting_structure": "a calculated one from the Alexandria database"}, "ground_state": {"method": "r²SCAN", "program": "our DFT code", "energy_above_hull_meV_per_atom": 47, "magnetic_order": "ferromagnetic"}, "run_times": {"this_property": ["Our DFT code, r²SCAN single point with Bader charges (20 atoms, 320 k-points, spin-polarised): 3.6 min on 16 vCPUs (Intel Xeon)."]}}